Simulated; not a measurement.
{"formula": "NiIrCuGa", "space_group": "F-43m", "property": "surface energy and work function", "of": {"face": "(1 0 0)", "termination": "half a plane of CuGa, with NiIr at 1.46 Å beneath it as cut"}, "method": {"name": "r²SCAN on a slab", "program": "dft", "known_error": "In our r²SCAN tests, work functions were 0.2 eV too low on average and up to 0.7 (37 faces of 16 crystals), and five elements' mean surface energies within 21% of measurement; compounds' are untested."}, "notes": ["The slab has no spin, so any moment that Ni would take up at the face is left out.", "The surface stress is rough: in our test on one face of a metal, it went from 0.8 to 1.9 N/m with the mesh and the thickness.", "The cut leaves half of one plane on each side, and a face that ends in a whole plane can have very different values.", "The cut breaks 23.4 Cu–Ga (2.92 Å), 11.7 Ir–Cu (2.53 Å), 11.7 Ir–Ga (2.53 Å), 11.7 Ni–Cu (2.53 Å), 11.7 Ni–Ga (2.53 Å) and 11.7 Ni–Ir (2.92 Å) bonds per nm², for the two new faces together.", "The slab is bare and stoichiometric. A learned potential (PET-OMat) chose its cut and starting positions, from which r²SCAN relaxed it. A reconstruction may have been missed, and no other thickness was tried.", "The values leave out spin–orbit coupling."], "structure": {"cell": {"a": 5.843}, "sites": [["Ni", "4a", 0, 0, 0], ["Ir", "4b", 0.5, 0.5, 0.5], ["Cu", "4c", 0.25, 0.25, 0.25], ["Ga", "4d", 0.75, 0.75, 0.75]], "relaxed_in": "r²SCAN", "starting_structure": "a calculated one from the Alexandria database", "slab": {"atoms": 40, "thickness_A": 14.6, "surface_cell": {"a": 5.84, "b": 5.84, "gamma": 90.0}}}, "values": {"surface_energy_J_per_m2": 2.36, "work_function_eV": 4.7, "tensile_surface_stress_averaged_over_directions_N_per_m": 3.5, "outer_atoms_move_out_from_slab_middle_A": {"Cu": -0.14, "Ga": -0.3}}, "ground_state": {"method": "r²SCAN", "program": "dft", "energy_above_hull_meV_per_atom": 26, "magnetic_order": "none"}, "notes_on_the_results": {"notes": ["Another cut of this face gives 2.4 J/m², as the mean of its two sides."]}, "run_times": {"this_property": ["The learned potential PET-OMat, first guess at the structure, which DFT may not use (4 atoms): 7 s on 4 vCPUs (AMD EPYC).", "The learned potential PET-OMat, screening and relaxations of candidate slabs, 3 runs (at most 112 atoms): from 25 s (1 face) to 1.9 min (7 faces) on 16 vCPUs, summing to 3.2 min.", "r²SCAN relaxation in a fixed cell, 5 runs (cell with vacuum): from 31 s (28 atoms, 63 k-points, 4 steps) to 1.9 min (40 atoms, 54 k-points, 5 steps) on 16 vCPUs, summing to 4.6 min.", "r²SCAN single point, 6 runs: from 19 s (20 atoms, 196 k-points, cell with vacuum) to 3.1 min (40 atoms, 100 k-points, cell with vacuum) on 16 vCPUs, summing to 7.8 min.", "r²SCAN single point, 4 runs: from 55 s (4 atoms, 3,920 k-points) to 3.1 min (4 atoms, 4,480 k-points) on 4 vCPUs, summing to 7.6 min.", "Together these used 4.7 vCPU-hours.", "These runs were for 5 cuts of its faces together."]}}